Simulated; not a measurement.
{"formula": "C18H34MgN4O14", "space_group": "P-1", "property": "relaxed structure and formation energy", "method": {"name": "r²SCAN+rVV10", "program": "dft", "known_error": "On molecular and organic crystals with hydrogen in our tests, none with a Hubbard U, it put 14 formation energies 0.1 eV per atom below their measured enthalpies, and made volumes 5% too small, on average. Its competing phases and elements may have used any of our builds. Put on one zero, their energies agreed within 0.13 meV per atom in nine of ten, but about one magnetic run in fifty ended in another state."}, "notes": ["The hull is built from a list of measured and predicted phases of these elements, in the same method. Most of those were relaxed by a learned potential and then loosely by DFT, which in a few left the potential's cell as it was.", "The formation energy leaves out zero-point energy, which matters with so much hydrogen, and in our tests those of compounds rich in N–H bonds lay 0.06 to 0.19 eV per atom below their measured enthalpies.", "The cohesive energy is relative to free atoms, and not to free molecules.", "An organic compound can lie far above the hull and still keep, since its bonds change only over high barriers.", "The groups are judged by their atoms' distances, and leave out bonds to metals.", "A label such as N1 counts that element's sites, in the structure's order.", "The formation energy is relative to N₂ molecules, H₂ molecules, hcp Mg, graphite and O₂ molecules.", "Our list of phases has no other structure of this formula, so none was compared.", "In a crystal of molecules, the gap in r²SCAN+rVV10 was typically 35 to 45% narrower than by G₀W₀ in our tests."], "structure": {"cell": {"a": 7.313, "b": 9.026, "c": 10.283, "alpha": 92.89, "beta": 94.08, "gamma": 113.22}, "sites": [["N", "2i", 0.1811, 0.9626, 0.3699], ["N", "2i", 0.2543, 0.1914, 0.5103], ["H", "2i", 0.0767, 0.6666, 0.9355], ["H", "2i", 0.11, 0.7592, 0.244], ["H", "2i", 0.1408, 0.507, 0.1199], ["H", "2i", 0.1426, 0.0221, 0.2961], ["H", "2i", 0.1865, 0.6006, 0.4174], ["H", "2i", 0.1788, 0.5973, 0.6859], ["H", "2i", 0.2312, 0.252, 0.433], ["H", "2i", 0.3188, 0.9062, 0.0445], ["H", "2i", 0.3206, 0.2549, 0.5984], ["H", "2i", 0.3264, 0.0177, 0.6909], ["H", "2i", 0.3516, 0.7815, 0.77], ["H", "2i", 0.3652, 0.6568, 0.9907], ["H", "2i", 0.3887, 0.0884, 1.0094], ["H", "2i", 0.3928, 0.4092, 0.7963], ["H", "2i", 0.4301, 0.6731, 0.6538], ["H", "2i", 0.4131, 0.5419, 0.2783], ["H", "2i", 0.4624, 0.7292, 0.1314], ["Mg", "1a", 0, 0, 0], ["C", "2i", 0.0853, 0.3789, 0.088], ["C", "2i", 0.1222, 0.2859, 0.199], ["C", "2i", 0.1611, 0.808, 0.3444], ["C", "2i", 0.1713, 0.3527, 0.9624], ["C", "2i", 0.2018, 0.7236, 0.4404], ["C", "2i", 0.2406, 0.0408, 0.4917], ["C", "2i", 0.264, 0.7993, 0.5694], ["C", "2i", 0.2824, 0.956, 0.5934], ["C", "2i", 0.3085, 0.7089, 0.6762], ["O", "2i", 0.0589, 0.1338, 0.1805], ["O", "2i", 0.1294, 0.2101, 0.9165], ["O", "2i", 0.2126, 0.3663, 0.3045], ["O", "2i", 0.2765, 0.4756, 0.9078], ["O", "2i", 0.2787, 0.9975, 0.0411], ["O", "2i", 0.4151, 0.7593, 0.0483], ["O", "2i", 0.4706, 0.3645, 0.7436]], "relaxed_in": "r²SCAN+rVV10", "before_relaxation": {"source": "a measured one from the Crystallography Open Database", "space_group": "P-1", "cell": {"a": 7.534, "b": 9.052, "c": 10.428, "alpha": 93.37, "beta": 93.12, "gamma": 112.24}, "sites": [["N", "2i", 0.1765, 0.9623, 0.3716], ["N", "2i", 0.2598, 0.1918, 0.5091], ["H", "2i", 0.0517, 0.6556, 0.9204], ["H", "2i", 0.1043, 0.7537, 0.2613], ["H", "2i", 0.1463, 0.492, 0.1211], ["H", "2i", 0.148, 0.007, 0.314], ["H", "2i", 0.1774, 0.6143, 0.4182], ["H", "2i", 0.1876, 0.6109, 0.6802], ["H", "2i", 0.232, 0.241, 0.439], ["H", "2i", 0.306, 0.921, 0.04], ["H", "2i", 0.322, 0.248, 0.586], ["H", "2i", 0.324, 0.0049, 0.6726], ["H", "2i", 0.3456, 0.774, 0.7488], ["H", "2i", 0.357, 0.675, 0.996], ["H", "2i", 0.379, 0.074, 0.999], ["H", "2i", 0.402, 0.392, 0.782], ["H", "2i", 0.4056, 0.6699, 0.6432], ["H", "2i", 0.433, 0.548, 0.272], ["H", "2i", 0.46, 0.732, 0.13], ["Mg", "1a", 0, 0, 0], ["C", "2i", 0.0894, 0.3762, 0.0927], ["C", "2i", 0.1323, 0.2851, 0.1993], ["C", "2i", 0.1512, 0.8049, 0.3454], ["C", "2i", 0.1639, 0.3504, 0.9639], ["C", "2i", 0.1925, 0.7224, 0.4379], ["C", "2i", 0.2398, 0.0389, 0.4897], ["C", "2i", 0.2581, 0.7959, 0.5642], ["C", "2i", 0.2805, 0.9531, 0.5884], ["C", "2i", 0.3031, 0.7048, 0.6681], ["O", "2i", 0.0769, 0.1332, 0.179], ["O", "2i", 0.1171, 0.2075, 0.9153], ["O", "2i", 0.2181, 0.3624, 0.3026], ["O", "2i", 0.2652, 0.4707, 0.9093], ["O", "2i", 0.2687, 0.9889, 0.0155], ["O", "2i", 0.417, 0.7586, 0.0492], ["O", "2i", 0.4658, 0.3655, 0.7413]]}}, "values": {"formation_energy_eV_per_atom": -0.655, "energy_above_hull_meV_per_atom": 88, "cohesive_energy_eV_per_atom": 4.59, "band_gap_eV": 3.35, "gap_is_direct": false, "least_direct_gap_eV": 3.42, "density_g_per_cm3": 1.49, "volume_Å3_per_atom": 8.73, "magnetic_order": "none", "covalent_groups_of_non_metals_per_formula_unit": {"C6H9N2": 2, "C3H2O4": 2, "H2O": 6}, "dimensions_of_bonding": 0, "is_polar": false, "nearest_neighbours_Å": {"H–O": 0.98, "N–H": 1.02, "H–C": 1.08, "C–O": 1.26, "N–C": 1.33, "C–C": 1.36, "Mg–O": 2.02}, "neighbours": {"N1": "1 H at 1.04 Å and 2 C at 1.35 and 1.36 Å (C–N–C 122°)", "N2": "2 H at 1.02 and 1.03 Å (119° apart) and 1 C at 1.33 Å", "H1, H2, H3, H5, H6, H10, H11 and H15": "1 C at 1.08 to 1.09 Å", "H4 and H9": "1 N at 1.02 to 1.04 Å, facing 1 O at 1.78 to 1.82 Å (N–H···O 171 to 173°)", "H7": "1 N at 1.03 Å, facing 1 O at 1.75 Å (N–H···O 175°)", "H8, H12, H13, H14, H16 and H17": "1 O at 0.98 to 0.99 Å, facing 1 O at 1.66 to 1.73 Å (O–H···O 167 to 177°)", "Mg": "6 O (2 at 2.02, 2 at 2.06 and 2 at 2.08 Å) [MgO₆ octahedron, angles 85 to 95°]", "C1": "2 H at 1.09 Å (108° apart) and 2 C at 1.52 Å (C–C–C 114°)", "C2 and C4": "2 O at 1.26 Å (123 to 124° apart) and 1 C at 1.52 Å", "C3": "1 H at 1.08 Å, 1 N at 1.35 Å and 1 C at 1.36 Å (N–C–C 121°)", "C5 and C8": "1 H at 1.08 Å and 2 C at 1.36 to 1.42 Å (C–C–C 119 to 121°)", "C6": "2 N at 1.33 and 1.36 Å and 1 C at 1.41 Å", "C7": "3 C (1 at 1.37, 1 at 1.42 and 1 at 1.49 Å)", "C9": "3 H at 1.09 Å and 1 C at 1.49 Å", "O1 and O2": "1 C at 1.26 Å and 1 Mg at 2.02 to 2.08 Å", "O3 and O4": "1 C at 1.26 Å", "O5": "2 H at 0.98 Å (108° apart) and 1 Mg at 2.06 Å", "O6 and O7": "2 H at 0.98 to 0.99 Å (103 to 106° apart)"}, "lowest_mixture_of_other_formulas": [{"formula": "H2O", "space_group": "R-3", "share_of_atoms": 0.254, "formation_energy_eV_per_atom": -1.067, "structure_is_from": "the Materials Project"}, {"formula": "(NH4)2CO3·H2O", "space_group": "Pnma", "share_of_atoms": 0.239, "formation_energy_eV_per_atom": -0.855, "structure_is_from": "OQMD"}, {"formula": "C", "share_of_atoms": 0.239}, {"formula": "NH3·H2O", "space_group": "Pbca", "share_of_atoms": 0.197, "formation_energy_eV_per_atom": -0.675}, {"formula": "Mg(OH)2", "space_group": "P-3m1", "share_of_atoms": 0.07, "formation_energy_eV_per_atom": -1.908, "structure_is_from": "the Materials Project"}], "energy_above_that_mixture_meV_per_atom": 88}, "measured": ["Measured at 100 K: a = 7.534 Å, b = 9.052 Å, c = 10.428 Å, α = 93.37°, β = 93.12° and γ = 112.24° (Das et al., The journal of physical chemistry. B, 2010; COD 1502769). The relaxed volume is 5.3% smaller. In the measured cell, the relaxed fractional coordinates put every atom within 0.28 Å of its measured place."], "notes_on_the_results": {"notes": ["DFT reaches this structure both by itself and after a learned potential has taken the relaxation's first steps. No distortion of lower symmetry was looked for, except any that an order of spins or orbitals brings, so the crystal may be unstable against one.", "Its volume ends 5% smaller than in the measured structure from which it began. The calculation leaves out thermal and zero-point expansion.", "The strongest bonds, judged by their lengths, form separate MgH₈C₆O₁₀, C₆H₉N₂ and H₂O groups, and the shortest contact between those is H–O at 1.66 Å. Between atoms other than H it is O–O at 2.65 Å.", "No moments survive from a start with parallel spins.", "The band gap is indirect, from the zone-boundary point k = (0.5, −0.5, 0) to the zone-boundary point k = (0, 0.5, 0). The least direct gap lies at the zone-boundary point k = (0.5, −0.5, 0). Here k is in the reciprocal axes of the conventional cell."]}, "run_times": {"relaxation_and_ground_state": ["The learned potential PET-MAD, first guess at the structure, which DFT may not use (71 atoms): 84 s on 4 vCPUs (Intel Xeon).", "r²SCAN+rVV10 single point, 2 runs (71 atoms, 18 k-points, spin-polarised): 19 to 21 s each on 16 vCPUs (Intel Xeon).", "r²SCAN+rVV10 relaxation, 3 runs (71 atoms): from 36 s (72 k-points, 2 steps) to 95 s (18 k-points, 14 steps) on 16 vCPUs (Intel Xeon), summing to 3.1 min.", "r²SCAN+rVV10 single point with band energies, 2 runs (71 atoms, 18 k-points): 35 s (bands at 45 k-points) and 45 s (bands at 95 k-points) on 16 vCPUs (Intel Xeon).", "Together these used 87 vCPU-minutes."]}}